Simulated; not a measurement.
{"material": "amorphous SiO₂/largely crystalline HfO₂ with an oxide layer of 50% Dy and 50% Zr, at 3.6×10¹⁴ cations/cm²", "family": "thinner and thicker dipole layers between amorphous silica and largely crystalline hafnia", "design": {"dopant": "Dy", "codopant": "Zr", "share": 50, "cations": 4}, "added_cations_1e14_per_cm2": {"Dy": 1.81, "Zr": 1.81}, "method": "Learned potentials made this structure. NEP89 quenched the two films, and PET-MAD relaxed them, and then, with every mass set to 25 u, melted the middle of the stack at 5000 K, held it at 3200 K for 4.5 ps, cooled it to 1400 K in 9 ps and then to 100 K, and relaxed it. r²SCAN in our DFT code at 500 eV (PAW, Γ point, dipole correction) then relaxed it for up to 12 steps, towards 0.12 eV/Å. Atoms tagged 0 stayed where the potentials put them, and those tagged 2 moved as one body. The undoped stacks' and crystalline oxides' values were calculated beforehand in our DFT code, with the same PAW files. A threshold shift is the vacuum step of a blank, which is the same stack with a layer of HfO₂, less this stack's. The learned potential is poor for open 4f shells, so it melted Y in place of Dy, and only the DFT relaxation tells the two apart. There Dy is trivalent, with its 4f electrons held in the core, so their levels are left out of the gap. The blank's layer has as many cations as this one. What HSE06 adds to the blank is taken from a blank with eight. No cell was tested for whether bonds still join the silica to the hafnia.", "check_against_measurements": "At this dose the method failed its check. With La, Al and Y, mean shifts from the blank were 0.165 V off, where predicting no shift gives 0.166, though the three came out in the measured order. From the stack with no layer, which wasn't the check's zero, they were 0.05 V off. The measured values were interpolated or scaled from other doses, and the other elements and quantities are unchecked at this one. Measured with Dy alone, in other stacks: about −0.25 V from a 1 nm cap, of which an unknown share reached the interface (Van Elshocht et al., Journal of Vacuum Science and Technology B 27, 209, 2009). No measured shift was compared for Zr.", "limits": "There is no silicon channel, gate metal or fixed charge, and the layer was put at the interface by hand. The potentials have no explicit long-range electrostatics. PET-MAD's energies favour large dipoles more than r²SCAN's do, so it probably exaggerates differences between layers. The slab's free faces can set its gap. The melt's height is fixed by an assumed volume for each oxide, which the added thickness mostly repeats.", "note": "This is one small glass. Its step scatters from glass to glass by 0.6 to 1.2 V, depending on the layer, so only the mean of many is a prediction. A state's shares are as our DFT code divides it among the atoms, and another division would give other shares.", "caution": "Some of these results are doubtful; see the notes after them.", "zero_of_the_shifts": "The blank only adds HfO₂ to HfO₂, which should shift nothing, yet its vacuum step lies 0.21 ± 0.05 V from that of the stack with no layer, for an unknown cause. So the zero of these shifts is unsure by about that much, and those from the blank were mostly more negative than the measured ones. This layer's mean shift is negative from the blank and positive from the stack with no layer, so the calculation doesn't show which way it moves a threshold.", "threshold_shift_of_all_cells_V": {"mean": -0.064, "standard_error": 0.065, "cells": 128, "mean_from_the_stack_with_no_layer": 0.15}, "r2SCAN": {"vacuum_step_hafnia_less_silica_eV": -0.749, "slab_gap_eV": 4.36, "highest_filled_state_shares": {"Si": 0.0, "O": 0.95, "Hf": 0.04, "Zr": 0.0, "Dy": 0.0}, "lowest_empty_state_shares": {"Si": 0.0, "O": 0.4, "Hf": 0.56, "Zr": 0.04, "Dy": 0.0}, "threshold_shift_V": 0.147, "largest_force_left_eV_per_angstrom": 0.355, "dopants": {"Dy": {"effective_coordination_number": 6.89, "oxygen_bond_angstrom": 2.349, "share_of_its_oxygens_on_Si": 0.33, "share_of_its_oxygens_on_Hf": 0.83}, "Zr": {"effective_coordination_number": 4.34, "oxygen_bond_angstrom": 2.007, "share_of_its_oxygens_on_Si": 0.56, "share_of_its_oxygens_on_Hf": 0.56}}, "Si_O_Si_bridges": 43, "oxygens_on_one_Si": 10, "O_O_bonds": 0}, "structure_from_the_learned_potentials": {"cell_angstrom": [10.5, 10.5, 28.0], "elements": "Si Si O O O O O Si O O Si O O O Si O O O Si O O Si Si O O O O Si O O O O Si O Si O Si O Si O O O O O Si O Si Si Si O O Si Si O O O O O O Si O O O O O Si O Si Si O Si O O O O Hf O Hf Hf Hf O O O O O O Hf Hf Hf O O O Hf Hf Hf O O O O O Hf O O O O Hf Hf O O Hf O Hf O O O Hf Hf O O O Hf Hf O O Hf O Hf Hf O Hf O Hf O O O O O O O O O O O O Zr O O Zr Dy O Dy O O O O", "tags": "00011101010000001100100100011011000111101101111110000000010110110001011022212212211211211212211211212222111122221212121212111122212211111111222211111111111", "positions_angstrom": [[7.484, 8.54, 6.336], [7.099, 0.85, 6.324], [1.597, 6.34, 5.993], [2.535, 10.238, 12.366], [5.533, 4.775, 12.317], [5.513, 0.297, 12.216], [4.735, 9.194, 9.002], [1.658, 9.106, 11.642], [6.748, 2.186, 5.458], [0.189, 9.693, 11.328], [2.865, 2.581, 6.46], [6.34, 3.605, 7.568], [8.898, 7.745, 6.382], [1.711, 3.65, 6.024], [1.023, 4.974, 6.635], [5.766, 0.5, 7.224], [3.179, 5.884, 12.464], [1.05, 2.698, 14.765], [5.43, 6.338, 6.099], [4.28, 2.982, 5.82], [6.114, 2.574, 11.021], [6.027, 9.98, 8.474], [9.657, 0.68, 8.154], [9.983, 4.481, 9.896], [5.428, 6.012, 7.714], [2.886, 7.628, 7.95], [1.308, 4.886, 8.237], [4.719, 6.076, 12.871], [1.172, 6.119, 10.769], [9.919, 5.189, 6.443], [6.424, 0.268, 9.828], [0.79, 5.419, 13.534], [6.574, 5.019, 8.351], [10.076, 2.051, 8.949], [5.82, 3.424, 6.027], [3.945, 1.354, 10.228], [5.44, 1.132, 10.831], [3.602, 1.382, 14.187], [1.586, 6.239, 12.378], [6.456, 7.503, 5.669], [9.876, 2.5, 11.612], [8.226, 8.49, 11.167], [7.07, 8.876, 7.884], [5.403, 7.473, 12.337], [5.494, 4.046, 10.874], [6.474, 4.908, 9.931], [8.876, 1.659, 12.582], [3.003, 10.409, 13.905], [9.173, 9.75, 10.813], [3.097, 2.569, 8.06], [2.08, 8.963, 5.864], [1.762, 10.338, 6.694], [2.645, 7.499, 6.345], [8.332, 1.097, 7.344], [2.472, 10.2, 8.138], [7.482, 9.965, 5.524], [10.321, 6.966, 8.394], [2.466, 8.699, 10.301], [4.007, 6.961, 5.656], [0.455, 5.703, 9.375], [1.837, 1.045, 16.961], [2.395, 1.121, 5.94], [9.295, 10.043, 9.233], [4.025, 3.938, 10.191], [0.201, 0.15, 7.024], [9.241, 6.435, 7.272], [7.943, 5.784, 7.964], [0.021, 2.966, 10.202], [3.154, 8.936, 8.872], [1.649, 2.827, 10.318], [3.125, 2.671, 9.67], [5.884, 4.93, 5.371], [5.731, 4.364, 20.612], [5.733, 7.865, 20.606], [8.258, 0.871, 20.806], [0.601, 7.825, 18.412], [8.255, 7.869, 20.803], [4.474, 0.864, 22.189], [5.603, 0.765, 18.358], [9.724, 4.367, 22.201], [3.004, 7.861, 20.796], [7.14, 6.096, 18.907], [5.538, 3.032, 15.087], [0.484, 0.877, 20.608], [6.923, 1.036, 16.763], [1.506, 6.115, 18.99], [4.476, 4.362, 22.195], [0.189, 4.444, 15.238], [5.436, 7.937, 15.124], [5.764, 2.616, 22.569], [9.012, 3.069, 15.538], [0.48, 4.365, 20.618], [9.724, 7.868, 22.19], [7.277, 3.935, 14.75], [8.25, 2.396, 17.374], [3.325, 2.61, 22.624], [9.7, 0.794, 17.033], [9.596, 0.818, 13.744], [0.516, 9.619, 22.552], [1.421, 9.716, 18.896], [1.892, 9.615, 21.085], [0.482, 7.863, 20.608], [3.008, 0.868, 20.799], [3.325, 9.612, 22.61], [9.82, 2.812, 18.589], [8.177, 6.232, 17.092], [5.654, 4.405, 18.513], [8.313, 0.42, 11.629], [8.574, 6.122, 22.623], [9.728, 0.868, 22.193], [5.735, 0.875, 20.61], [1.888, 2.615, 21.098], [1.638, 8.176, 16.842], [5.764, 9.616, 22.557], [7.723, 2.58, 13.259], [7.14, 6.117, 21.095], [0.562, 1.126, 18.533], [8.256, 4.368, 20.815], [8.334, 5.621, 15.038], [3.326, 6.117, 22.621], [2.906, 9.674, 17.163], [7.143, 9.619, 21.093], [1.818, 2.65, 19.009], [6.683, 7.56, 16.661], [5.488, 7.898, 18.428], [6.961, 2.504, 18.987], [4.473, 7.862, 22.185], [1.888, 6.112, 21.097], [8.577, 9.618, 22.621], [0.797, 4.331, 18.426], [0.515, 6.119, 22.569], [7.14, 2.618, 21.1], [4.191, 9.628, 18.737], [9.307, 7.694, 17.772], [6.733, 9.616, 18.923], [4.61, 6.043, 18.415], [7.126, 4.235, 16.962], [4.304, 8.212, 16.697], [4.21, 9.385, 14.307], [5.016, 6.102, 14.466], [8.576, 2.617, 22.629], [5.764, 6.116, 22.561], [0.516, 2.614, 22.572], [3.005, 4.364, 20.812], [6.602, 9.064, 12.211], [4.427, 0.562, 16.594], [1.726, 10.105, 14.857], [0.288, 0.972, 15.287], [3.346, 2.636, 16.113], [1.74, 4.25, 16.603], [5.736, 0.856, 14.752], [9.956, 5.134, 17.114], [1.468, 7.839, 12.626], [4.548, 2.842, 17.987], [6.822, 9.202, 14.14]]}, "structure_after_r2SCAN": {"cell_angstrom": [10.5, 10.5, 28.0], "elements": "Si Si O O O O O Si O O Si O O O Si O O O Si O O Si Si O O O O Si O O O O Si O Si O Si O Si O O O O O Si O Si Si Si O O Si Si O O O O O O Si O O O O O Si O Si Si O Si O O O O Hf O Hf Hf Hf O O O O O O Hf Hf Hf O O O Hf Hf Hf O O O O O Hf O O O O Hf Hf O O Hf O Hf O O O Hf Hf O O O Hf Hf O O Hf O Hf Hf O Hf O Hf O O O O O O O O O O O O Zr O O Zr Dy O Dy O O O O", "tags": "00011101010000001100100100011011000111101101111110000000010110110001011022212212211211211212211211212222111122221212121212111122212211111111222211111111111", "positions_angstrom": [[7.484, 8.54, 6.336], [7.099, 0.85, 6.324], [1.597, 6.34, 5.993], [2.789, 10.283, 12.297], [5.55, 4.816, 12.343], [5.685, 0.312, 12.137], [4.735, 9.194, 9.002], [1.785, 9.226, 11.636], [6.748, 2.186, 5.458], [0.378, 9.932, 11.29], [2.865, 2.581, 6.46], [6.34, 3.605, 7.568], [8.898, 7.745, 6.382], [1.711, 3.65, 6.024], [1.023, 4.974, 6.635], [5.766, 0.5, 7.224], [3.318, 6.127, 12.225], [1.425, 2.729, 14.617], [5.43, 6.338, 6.099], [4.28, 2.982, 5.82], [6.155, 2.631, 11.01], [6.027, 9.98, 8.474], [9.657, 0.68, 8.154], [10.018, 4.503, 9.907], [5.428, 6.012, 7.714], [2.886, 7.628, 7.95], [1.308, 4.886, 8.237], [4.8, 6.196, 12.846], [1.219, 6.216, 10.687], [9.919, 5.189, 6.443], [6.497, 0.316, 9.764], [0.986, 5.496, 13.372], [6.574, 5.019, 8.351], [10.076, 2.051, 8.949], [5.82, 3.424, 6.027], [4.017, 1.371, 10.201], [5.526, 1.169, 10.791], [3.992, 1.478, 14.003], [1.716, 6.394, 12.242], [6.456, 7.503, 5.669], [9.859, 2.581, 11.608], [8.49, 8.475, 11.181], [7.07, 8.876, 7.884], [5.685, 7.478, 12.339], [5.496, 4.09, 10.893], [6.461, 4.949, 9.931], [8.979, 1.651, 12.613], [3.454, 10.476, 13.763], [9.349, 9.778, 10.814], [3.097, 2.569, 8.06], [2.08, 8.963, 5.864], [1.762, 10.338, 6.694], [2.645, 7.499, 6.345], [8.332, 1.097, 7.344], [2.472, 10.2, 8.138], [7.482, 9.965, 5.524], [10.321, 6.966, 8.394], [2.511, 8.69, 10.301], [4.007, 6.961, 5.656], [0.466, 5.724, 9.358], [2.224, 1.237, 16.79], [2.395, 1.121, 5.94], [9.354, 10.027, 9.223], [4.028, 3.951, 10.208], [0.201, 0.15, 7.024], [9.241, 6.435, 7.272], [7.943, 5.784, 7.964], [0.04, 2.977, 10.193], [3.154, 8.936, 8.872], [1.666, 2.801, 10.31], [3.152, 2.672, 9.673], [5.884, 4.93, 5.371], [6.144, 4.652, 20.419], [6.146, 8.152, 20.413], [8.672, 1.158, 20.613], [0.946, 8.103, 18.241], [8.669, 8.157, 20.61], [4.888, 1.152, 21.996], [6.006, 1.068, 18.163], [10.137, 4.654, 22.008], [3.418, 8.149, 20.604], [7.613, 6.259, 18.713], [5.728, 3.269, 14.985], [0.897, 1.165, 20.415], [7.32, 1.351, 16.541], [1.848, 6.386, 18.786], [4.889, 4.65, 22.002], [0.643, 4.484, 15.066], [5.863, 7.954, 15.013], [6.178, 2.904, 22.376], [9.288, 3.517, 15.232], [0.893, 4.652, 20.425], [10.138, 8.155, 21.997], [7.384, 4.208, 14.644], [8.646, 2.692, 17.131], [3.738, 2.898, 22.431], [10.103, 1.097, 16.821], [9.886, 0.888, 13.696], [0.929, 9.907, 22.359], [1.802, 9.986, 18.71], [2.306, 9.903, 20.892], [0.895, 8.151, 20.415], [3.422, 1.155, 20.606], [3.739, 9.9, 22.417], [10.2, 3.097, 18.368], [8.465, 6.52, 16.891], [6.035, 4.66, 18.345], [8.441, 0.406, 11.643], [8.988, 6.41, 22.43], [10.141, 1.156, 22.0], [6.148, 1.162, 20.417], [2.302, 2.902, 20.905], [2.023, 8.374, 16.699], [6.177, 9.903, 22.364], [7.742, 2.41, 13.345], [7.554, 6.405, 20.902], [0.968, 1.412, 18.346], [8.669, 4.655, 20.622], [7.725, 6.176, 14.835], [3.739, 6.405, 22.428], [3.295, 9.876, 16.978], [7.556, 9.907, 20.9], [2.187, 2.952, 18.805], [7.063, 7.964, 16.646], [5.841, 8.245, 18.28], [7.402, 2.78, 18.778], [4.886, 8.15, 21.992], [2.301, 6.399, 20.904], [8.99, 9.906, 22.428], [1.131, 4.617, 18.212], [0.928, 6.407, 22.376], [7.554, 2.906, 20.907], [4.576, 9.917, 18.577], [9.692, 7.928, 17.498], [7.141, 9.927, 18.744], [5.052, 6.323, 18.26], [7.455, 4.448, 16.753], [4.69, 8.439, 16.526], [4.664, 9.462, 14.125], [4.87, 6.269, 14.448], [8.99, 2.905, 22.436], [6.177, 6.404, 22.368], [0.93, 2.902, 22.379], [3.418, 4.651, 20.619], [6.838, 9.106, 12.168], [4.832, 0.792, 16.424], [2.241, 10.162, 14.81], [0.734, 0.978, 15.122], [3.734, 2.788, 15.957], [2.122, 4.396, 16.436], [6.14, 1.04, 14.556], [10.285, 5.383, 16.783], [1.484, 7.961, 12.59], [4.946, 3.063, 17.852], [7.203, 9.306, 14.036]]}, "notes_on_the_results": {"known_limit": "Where our DFT code holds a lanthanide's 4f shell in the core, it uses pslibrary's PAW files with an added f projector. That projector was set by agreement with VASP, so a repeat in VASP isn't wholly independent. "}, "run_times": ["melt and quench of 2 cells with the learned potential PET-MAD, 64 runs (155 atoms): 1,913 to 5,503 s each on 4 vCPUs (AMD EPYC, Intel Xeon).", "r²SCAN relaxation in our DFT code, 128 runs (155 atoms): 96 to 713 s each on 16 vCPUs (AMD EPYC, Intel Xeon).", "HSE06 single point in our DFT code, 4 runs (155 atoms): 552 to 812 s each on 16 vCPUs (AMD EPYC)."]}